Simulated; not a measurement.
{"material": "amorphous SiO₂/largely crystalline HfO₂ with an oxide layer of 75% Ti and 25% Mg", "family": "dipole layers between amorphous silica and largely crystalline hafnia", "design": {"dopant": "Mg", "codopant": "Ti", "share": 75}, "added_cations_1e14_per_cm2": {"Mg": 1.81, "Ti": 5.44}, "method": "Learned potentials made this structure. NEP89 quenched the two films, and PET-MAD relaxed them, and then, with every mass set to 25 u, melted the middle of the stack at 5000 K, held it at 3200 K for 4.5 ps, cooled it to 1400 K in 9 ps and then to 100 K, and relaxed it. r²SCAN at 500 eV (PAW, Γ point, dipole correction) then relaxed it for up to 12 steps, towards 0.12 eV/Å. Atoms tagged 0 stayed where the potentials put them, and those tagged 2 moved as one body. The undoped stacks' and crystalline oxides' values were calculated beforehand in the DFT code, with the same PAW files. A threshold shift is the vacuum step of a blank, which is the same stack with a layer of HfO₂, less this stack's.", "check_against_measurements": "This method missed its check: for six elements, differences between mean shifts were 0.32 V off, where 0.25 was allowed and predicting no change gives 0.44. That supports a large change's direction, and not its size. The other quantities are unchecked. Measured with Ti alone, in other stacks: about +0.25 V for 1 nm of its oxide (Maeng et al., Applied Physics Letters 96, 082905, 2010).", "limits": "There is no silicon channel, gate metal or fixed charge, and the layer was put at the interface by hand. The potentials have no explicit long-range electrostatics. PET-MAD's energies favour large dipoles more than r²SCAN's do, so it probably exaggerates differences between layers. The slab's free faces can set its gap. The melt's height is fixed by an assumed volume for each oxide, which the added thickness mostly repeats.", "note": "This is one small glass. Its step scatters from glass to glass by 0.6 to 1.2 V, depending on the layer, so only the mean of many is a prediction. A state's shares are as the DFT code divides it among the atoms, and another division would give other shares.", "zero_of_the_shifts": "The blank only adds HfO₂ to HfO₂, which should shift nothing, yet its vacuum step lies 0.26 ± 0.05 V from that of the stack with no layer, for an unknown cause. So the zero of these shifts is unsure by about that much, and those from the blank were mostly more negative than the measured ones. This layer's mean shift is negative from the blank and positive from the stack with no layer, so the calculation doesn't show which way it moves a threshold.", "threshold_shift_of_all_cells_V": {"mean": -0.209, "standard_error": 0.064, "cells": 125, "mean_from_the_stack_with_no_layer": 0.057}, "r2SCAN": {"vacuum_step_hafnia_less_silica_eV": -0.645, "slab_gap_eV": 2.529, "highest_filled_state_shares": {"O": 0.96, "Si": 0.0, "Hf": 0.04, "Ti": 0.0, "Mg": 0.0}, "lowest_empty_state_shares": {"O": 0.2, "Si": 0.02, "Hf": 0.0, "Ti": 0.77, "Mg": 0.0}, "threshold_shift_V": -1.216, "largest_force_left_eV_per_angstrom": 0.111, "dopants": {"Mg": {"effective_coordination_number": 3.93, "oxygen_bond_angstrom": 1.983, "share_of_its_oxygens_on_Si": 0.25, "share_of_its_oxygens_on_Hf": 0.88}, "Ti": {"effective_coordination_number": 4.36, "oxygen_bond_angstrom": 1.867, "share_of_its_oxygens_on_Si": 0.38, "share_of_its_oxygens_on_Hf": 0.46}}, "Si_O_Si_bridges": 40, "oxygens_on_one_Si": 16, "O_O_bonds": 0}, "structure_from_the_learned_potentials": {"cell_angstrom": [10.5, 10.5, 29.0], "elements": "O O O O Si O Si O O O O O Si O O Si Si Si O Si Si O O O Si O Si O O Si O O O Si O O O O O Si Si O O Si O O O O O Si Si O O O O O O Si Si O Si O O O Si Si O O Si O O Si O Hf Hf O O O O O O O O O O O O Hf O O Hf Hf O O O Hf Hf O O Hf O Hf Hf O Hf Hf Hf Hf O O Hf O Hf O O O O O O O O O O Hf O O O O Hf Hf Hf Hf O O O O Hf O Hf O O Hf O O O Ti Ti O O O Ti O O O O O Ti Ti O O Ti O Mg O Mg O", "tags": "0100111100100001010001101111000100100000111011001000101111110001101011012121122222111221122212221112111211211122221211112111212221121222222121111111111111111111111111", "positions_angstrom": [[7.958, 3.794, 7.782], [6.277, 8.631, 10.142], [5.118, 6.359, 5.482], [9.864, 5.05, 6.231], [2.897, 9.656, 9.716], [0.831, 2.855, 9.907], [3.28, 4.665, 10.884], [9.116, 9.703, 15.471], [9.252, 0.925, 7.933], [0.346, 1.408, 5.8], [4.682, 5.389, 11.207], [6.62, 9.999, 7.796], [1.799, 3.466, 8.744], [5.679, 4.941, 7.57], [5.818, 0.955, 5.622], [1.454, 4.868, 15.592], [1.825, 1.175, 6.478], [0.152, 2.376, 16.331], [1.164, 7.209, 6.688], [4.845, 2.131, 6.173], [5.746, 4.946, 5.938], [6.456, 3.215, 9.832], [4.145, 6.441, 13.597], [1.703, 10.051, 6.483], [0.861, 1.383, 10.614], [1.472, 7.401, 12.839], [7.27, 7.893, 11.179], [7.609, 7.164, 19.491], [5.318, 7.782, 7.811], [0.31, 5.913, 7.262], [3.46, 8.271, 6.137], [3.003, 3.484, 11.99], [8.858, 8.914, 8.962], [5.643, 9.071, 8.744], [2.833, 8.541, 10.932], [2.117, 8.838, 8.562], [7.311, 4.863, 5.473], [4.976, 3.59, 5.421], [1.847, 2.175, 7.766], [2.095, 8.552, 6.963], [9.467, 7.51, 9.541], [6.21, 5.964, 17.351], [7.623, 0.756, 9.992], [9.296, 1.217, 6.303], [8.26, 8.832, 12.045], [3.201, 3.921, 9.438], [4.357, 10.012, 9.062], [9.771, 6.56, 8.288], [8.236, 6.851, 10.379], [6.4, 3.652, 8.254], [5.002, 7.804, 6.211], [8.697, 2.614, 5.727], [0.293, 7.661, 10.479], [8.28, 0.032, 5.754], [10.166, 0.372, 10.26], [1.636, 9.412, 15.173], [2.16, 5.859, 10.859], [8.911, 0.073, 9.267], [6.854, 1.943, 10.819], [3.959, 7.515, 16.226], [6.719, 10.214, 6.158], [3.318, 1.574, 5.9], [5.481, 2.404, 7.683], [2.982, 1.024, 13.722], [2.334, 0.425, 15.164], [8.514, 4.124, 6.285], [2.228, 0.536, 10.244], [6.064, 8.851, 5.534], [5.339, 5.932, 12.605], [6.266, 4.791, 13.208], [1.253, 4.799, 7.995], [1.706, 7.376, 11.223], [6.267, 2.412, 21.755], [3.57, 8.033, 18.256], [7.732, 2.41, 23.148], [10.121, 9.693, 17.715], [1.151, 1.644, 15.184], [1.014, 5.912, 21.758], [1.014, 9.417, 21.755], [1.016, 2.415, 21.765], [8.99, 9.425, 21.557], [3.778, 7.666, 23.514], [5.418, 4.017, 19.978], [0.165, 4.004, 16.116], [0.892, 2.082, 17.69], [6.584, 4.158, 23.577], [3.741, 9.426, 21.558], [2.893, 7.763, 14.375], [2.71, 4.785, 16.546], [3.776, 4.164, 23.524], [5.154, 7.66, 22.048], [7.736, 5.909, 23.146], [5.111, 4.07, 15.909], [1.339, 7.665, 23.567], [8.992, 2.413, 21.566], [5.148, 0.662, 22.047], [9.292, 5.971, 19.344], [9.41, 7.395, 14.651], [5.342, 1.939, 14.293], [10.398, 0.665, 22.05], [5.454, 0.608, 19.88], [0.796, 9.352, 19.267], [6.668, 9.324, 19.322], [6.589, 7.66, 23.573], [10.5, 8.194, 16.303], [6.82, 2.6, 19.465], [7.736, 9.414, 23.144], [4.079, 0.919, 18.354], [0.342, 0.73, 19.968], [3.034, 2.333, 19.088], [2.486, 5.912, 23.144], [6.263, 9.412, 21.758], [2.485, 2.414, 23.152], [9.024, 4.164, 23.521], [0.075, 4.256, 19.846], [1.332, 0.662, 23.576], [4.012, 6.023, 18.461], [5.736, 2.315, 17.823], [10.446, 7.622, 19.94], [3.472, 0.544, 16.334], [9.023, 0.662, 23.522], [9.5, 6.752, 17.425], [7.79, 4.418, 19.172], [5.989, 5.86, 19.34], [6.581, 0.662, 23.573], [4.127, 9.346, 14.206], [3.774, 0.665, 23.521], [1.336, 4.166, 23.579], [10.401, 7.665, 22.045], [1.154, 2.53, 19.533], [5.521, 9.432, 15.735], [10.4, 4.162, 22.053], [7.529, 8.964, 17.584], [8.991, 5.915, 21.561], [9.028, 7.666, 23.514], [3.744, 5.91, 21.561], [2.485, 9.417, 23.142], [3.741, 2.417, 21.566], [5.148, 4.159, 22.052], [6.693, 0.562, 16.215], [6.265, 5.908, 21.762], [8.082, 8.777, 14.037], [2.782, 9.86, 19.011], [7.808, 0.693, 18.878], [5.173, 7.832, 19.826], [4.434, 5.538, 16.673], [6.166, 2.57, 15.825], [5.546, 1.212, 11.551], [1.601, 7.996, 17.772], [9.199, 1.733, 16.478], [5.042, 0.611, 13.201], [9.222, 4.839, 13.117], [7.619, 3.256, 15.088], [7.773, 2.54, 12.004], [5.064, 9.436, 17.815], [1.598, 4.266, 14.072], [7.826, 3.845, 13.316], [2.007, 2.638, 13.225], [1.242, 6.504, 15.307], [6.444, 10.104, 13.829], [8.39, 0.181, 17.091], [0.811, 1.791, 12.197], [7.648, 7.118, 16.825], [6.707, 7.932, 15.262], [10.497, 6.175, 13.592], [6.313, 7.198, 12.285]]}, "structure_after_r2SCAN": {"cell_angstrom": [10.5, 10.5, 29.0], "elements": "O O O O Si O Si O O O O O Si O O Si Si Si O Si Si O O O Si O Si O O Si O O O Si O O O O O Si Si O O Si O O O O O Si Si O O O O O O Si Si O Si O O O Si Si O O Si O O Si O Hf Hf O O O O O O O O O O O O Hf O O Hf Hf O O O Hf Hf O O Hf O Hf Hf O Hf Hf Hf Hf O O Hf O Hf O O O O O O O O O O Hf O O O O Hf Hf Hf Hf O O O O Hf O Hf O O Hf O O O Ti Ti O O O Ti O O O O O Ti Ti O O Ti O Mg O Mg O", "tags": "0100111100100001010001101111000100100000111011001000101111110001101011012121122222111221122212221112111211211122221211112111212221121222222121111111111111111111111111", "positions_angstrom": [[7.958, 3.794, 7.782], [6.288, 8.646, 10.135], [5.118, 6.359, 5.482], [9.864, 5.05, 6.231], [2.9, 9.659, 9.713], [0.831, 2.852, 9.901], [3.291, 4.692, 10.858], [9.222, 9.8, 15.422], [9.252, 0.925, 7.933], [0.346, 1.408, 5.8], [4.692, 5.425, 11.155], [6.62, 9.999, 7.796], [1.799, 3.466, 8.744], [5.679, 4.941, 7.57], [5.818, 0.955, 5.622], [1.521, 4.931, 15.527], [1.825, 1.175, 6.478], [0.21, 2.466, 16.312], [1.164, 7.209, 6.688], [4.845, 2.131, 6.173], [5.746, 4.946, 5.938], [6.459, 3.237, 9.828], [4.172, 6.46, 13.556], [1.703, 10.051, 6.483], [0.861, 1.384, 10.615], [1.505, 7.448, 12.826], [7.287, 7.907, 11.167], [7.672, 7.261, 19.451], [5.318, 7.782, 7.811], [0.31, 5.913, 7.262], [3.46, 8.271, 6.137], [3.03, 3.503, 11.956], [8.858, 8.914, 8.962], [5.643, 9.071, 8.744], [2.856, 8.538, 10.914], [2.117, 8.838, 8.562], [7.311, 4.863, 5.473], [4.976, 3.59, 5.421], [1.847, 2.175, 7.766], [2.095, 8.552, 6.963], [9.473, 7.512, 9.542], [6.286, 6.085, 17.295], [7.618, 0.766, 9.967], [9.296, 1.217, 6.303], [8.291, 8.866, 11.988], [3.204, 3.938, 9.416], [4.357, 10.012, 9.062], [9.771, 6.56, 8.288], [8.242, 6.851, 10.373], [6.4, 3.652, 8.254], [5.002, 7.804, 6.211], [8.697, 2.614, 5.727], [0.303, 7.676, 10.47], [8.28, 0.032, 5.754], [10.165, 0.375, 10.262], [1.711, 9.489, 15.123], [2.156, 5.868, 10.852], [8.909, 0.072, 9.268], [6.873, 1.963, 10.796], [4.024, 7.571, 16.157], [6.719, 10.214, 6.158], [3.318, 1.574, 5.9], [5.481, 2.404, 7.683], [3.001, 1.087, 13.679], [2.378, 0.508, 15.128], [8.514, 4.124, 6.285], [2.226, 0.536, 10.244], [6.064, 8.851, 5.534], [5.357, 5.95, 12.559], [6.277, 4.789, 13.141], [1.253, 4.799, 7.995], [1.715, 7.39, 11.216], [6.316, 2.495, 21.685], [3.648, 8.104, 18.187], [7.78, 2.492, 23.077], [10.2, 9.77, 17.678], [1.195, 1.724, 15.154], [1.062, 5.995, 21.688], [1.063, 9.5, 21.684], [1.065, 2.498, 21.694], [9.038, 9.508, 21.487], [3.827, 7.749, 23.444], [5.481, 4.095, 19.899], [0.232, 4.092, 16.091], [0.972, 2.169, 17.656], [6.633, 4.24, 23.507], [3.79, 9.509, 21.488], [2.963, 7.829, 14.33], [2.836, 4.79, 16.388], [3.825, 4.247, 23.454], [5.203, 7.743, 21.978], [7.785, 5.992, 23.076], [5.294, 4.171, 15.857], [1.388, 7.748, 23.496], [9.041, 2.496, 21.495], [5.197, 0.745, 21.977], [9.358, 6.062, 19.287], [9.471, 7.47, 14.608], [5.35, 1.972, 14.29], [10.447, 0.748, 21.979], [5.512, 0.685, 19.816], [0.884, 9.445, 19.225], [6.737, 9.391, 19.254], [6.638, 7.743, 23.503], [10.584, 8.27, 16.266], [6.886, 2.689, 19.418], [7.785, 9.497, 23.073], [4.148, 1.003, 18.292], [0.427, 0.821, 19.904], [3.128, 2.429, 19.013], [2.535, 5.995, 23.073], [6.312, 9.494, 21.688], [2.534, 2.496, 23.082], [9.073, 4.247, 23.451], [0.14, 4.339, 19.777], [1.381, 0.745, 23.506], [4.081, 6.083, 18.376], [5.831, 2.368, 17.758], [10.521, 7.705, 19.874], [3.525, 0.629, 16.278], [9.072, 0.744, 23.452], [9.57, 6.841, 17.375], [7.848, 4.506, 19.106], [6.059, 5.944, 19.278], [6.63, 0.745, 23.502], [4.208, 9.405, 14.138], [3.823, 0.748, 23.45], [1.384, 4.249, 23.508], [10.45, 7.748, 21.975], [1.254, 2.628, 19.494], [5.615, 9.518, 15.675], [10.449, 4.245, 21.982], [7.602, 9.028, 17.516], [9.04, 5.998, 21.491], [9.077, 7.749, 23.444], [3.792, 5.993, 21.491], [2.534, 9.5, 23.072], [3.79, 2.5, 21.496], [5.197, 4.242, 21.982], [6.794, 0.627, 16.152], [6.314, 5.991, 21.692], [8.19, 8.891, 13.991], [2.862, 9.944, 18.938], [7.868, 0.739, 18.828], [5.223, 7.908, 19.753], [4.528, 5.604, 16.605], [6.265, 2.615, 15.77], [5.559, 1.263, 11.517], [1.68, 8.079, 17.716], [9.258, 1.823, 16.47], [5.078, 0.653, 13.169], [9.242, 4.912, 13.042], [7.716, 3.263, 14.983], [7.833, 2.547, 11.953], [5.134, 9.508, 17.735], [1.57, 4.334, 13.99], [7.87, 3.886, 13.235], [2.013, 2.688, 13.191], [1.312, 6.565, 15.279], [6.516, 10.196, 13.77], [8.483, 0.239, 17.062], [0.812, 1.802, 12.194], [7.736, 7.185, 16.722], [6.802, 8.035, 15.184], [10.533, 6.216, 13.574], [6.326, 7.218, 12.261]]}, "run_times": ["melt and quench of 2 cells with the learned potential PET-MAD, 64 runs (166 atoms): 2,293 to 5,733 s each on 4 vCPUs (AMD EPYC, Intel Xeon).", "r²SCAN relaxation, 127 runs (166 atoms): 90 to 1,188 s each on 16 vCPUs (AMD EPYC, Intel Xeon).", "HSE06 single point, 4 runs (166 atoms): 429 to 590 s each on 16 vCPUs (AMD EPYC)."]}